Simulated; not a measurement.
{"formula": "NaPb2IO6", "space_group": "P2_1/c", "property": "Seebeck coefficient against doping and temperature", "of": {"carriers": "holes"}, "method": {"name": "Boltzmann equation at a constant relaxation time, on HSE06's bands with spin–orbit coupling, as our own script fitted them to its levels and r²SCAN's", "program": "The DFT code and BoltzTraP2 26.3.1", "known_error": "In our only tests with gaps over 1 eV in r²SCAN, on three oxides and TiCoSb, whose gaps reach 2.2 eV, it fell short of all 14 measured coefficients, typically by a third."}, "notes": ["BoltzTraP2 interpolated the bands from 250 k-points that symmetry leaves distinct, and misses further points near the edges by about 2 meV.", "Each mass is that of one parabolic band with as many holes and the same conductivity or Seebeck coefficient.", "The values without an axis are for grains of all orientations side by side. In so low a symmetry the axes are the conductivity's principal ones, which are found anew at each doping and temperature.", "While one sign of carrier conducts, the coefficient depends on how the relaxation time changes with energy, and not on its length. The second set of values has scattering in proportion to the density of states, which in doped crystals missed measurements by more, nearly always falling short, and sometimes had the wrong sign.", "Doping only moves the Fermi level in the static crystal's bands, which is crude at 10²¹ per cm³. Phonon drag and polarons are left out, and whether the crystal can be so doped or so heated isn't calculated.", "The remaining notes are on the crystal's structure and ground state.", "The gap in r²SCAN is typically 20 to 30% too narrow, by our tests.", "With spin–orbit coupling a gap in r²SCAN is usually too narrow, so it needn't be nearer the real one than the gap without."], "caution": "Some of these results are doubtful; see the notes after them.", "values": {"net_doping_per_cm3": [1e+18, 1e+19, 1e+20, 1e+21], "seebeck_coefficient_microvolt_per_K": {"300 K": [701, 503, 306, 119], "600 K": [764, 566, 368, 171], "900 K": [797, 598, 400, 202]}, "seebeck_coefficient_with_scattering_by_density_of_states_microvolt_per_K": {"300 K": [655, 457, 263, 87], "600 K": [730, 532, 334, 141], "900 K": [769, 570, 372, 176]}, "seebeck_coefficient_by_axis_microvolt_per_K": {"best conducting": {"300 K": [705, 507, 309, 116], "600 K": [761, 563, 364, 166], "900 K": [792, 594, 395, 197]}, "second": {"300 K": [697, 499, 302, 120], "600 K": [764, 565, 367, 171], "900 K": [795, 597, 398, 200]}, "third": {"300 K": [681, 483, 291, 148], "600 K": [794, 595, 398, 210], "900 K": [835, 636, 438, 242]}}, "conductivity_over_relaxation_time_1e18_per_ohm_m_s": {"300 K": [0.015, 0.15, 1.5, 14], "600 K": [0.012, 0.12, 1.2, 11], "900 K": [0.0097, 0.097, 0.97, 8.9]}, "conductivity_over_relaxation_time_by_axis_1e18_per_ohm_m_s": {"best conducting": {"300 K": [0.028, 0.28, 2.8, 27], "600 K": [0.023, 0.23, 2.3, 21], "900 K": [0.018, 0.18, 1.8, 17]}, "second": {"300 K": [0.013, 0.13, 1.3, 12], "600 K": [0.011, 0.11, 1.0, 9.6], "900 K": [0.0084, 0.084, 0.84, 7.7]}, "third": {"300 K": [0.0031, 0.03, 0.29, 2.4], "600 K": [0.0027, 0.027, 0.27, 2.6], "900 K": [0.0025, 0.025, 0.25, 2.5]}}, "fermi_level_below_the_valence_band_top_eV": {"300 K": [-0.15, -0.09, -0.03, 0.06], "600 K": [-0.35, -0.23, -0.11, 0.03], "900 K": [-0.57, -0.4, -0.21, -0.02]}, "conductivity_mass_in_electron_masses": {"300 K": [1.9, 1.9, 1.9, 2.0], "600 K": [2.3, 2.3, 2.3, 2.5], "900 K": [2.9, 2.9, 2.9, 3.2]}, "seebeck_mass_in_electron_masses": {"300 K": [5.0, 5.0, 4.9, 4.5], "600 K": [4.1, 4.1, 4.0, 3.7], "900 K": [3.5, 3.5, 3.5, 3.3]}, "highest_power_factor_over_relaxation_time_1e10_W_per_m_K2_s": {"300 K": 21, "600 K": 33, "900 K": 36}, "doping_at_that_power_factor_per_cm3": {"300 K": 5e+20, "600 K": 9e+20, "900 K": 1e+21}, "seebeck_coefficient_at_that_power_factor_microvolt_per_K": {"300 K": 166, "600 K": 184, "900 K": 202}, "gap_of_these_bands_eV": 4.03}, "structure": {"cell": {"a": 6.023, "b": 5.687, "c": 10.15, "beta": 125.73}, "sites": [["Na", "2a", 0, 0, 0], ["Pb", "4e", 0.2652, 0.0142, 0.7589], ["I", "2d", 0.5, 0, 0.5], ["O", "4e", 0.2077, 0.0363, 0.2796], ["O", "4e", 0.3233, 0.2057, 0.5577], ["O", "4e", 0.3306, 0.7373, 0.5204]], "relaxed_in": "r²SCAN", "starting_structure": "a calculated one from the Materials Project"}, "ground_state": {"method": "r²SCAN", "program": "dft", "energy_above_hull_meV_per_atom": 0, "magnetic_order": "none"}, "notes_on_the_results": {"notes": ["The bands are r²SCAN's, corrected by a fit to HSE06's own levels at 50 k-points. Near the edges the fit misses a point that is left out of it by about 8 meV, on average.", "The bands have a gap of 4.03 eV, against a gap of 3.26 eV in r²SCAN with spin–orbit coupling.", "Within 0.3 eV of their top, the valence bands have maxima at a point near k = (0.28, 0.5, −0.3) (2 valleys, shared by 2 bands) and at Γ (one valley, 0.07 eV lower). Here k is in the reciprocal axes of the conventional cell. Near the valence band's top the fit misses one of HSE06's own levels by 30 meV, so a valley there may be only the fit's, and the holes' masses and coefficients may be well off. Valleys with a barrier of under 15 meV between them count as one.", "The highest power factor is sought among the dopings of 10¹⁷ to 10²¹ per cm³ that give the coefficient the carriers' own sign, and leave the Fermi level within 0.5 eV of the gap. At 900 K it is still rising at one of those limits."]}, "run_times": {"this_property": ["r²SCAN+SOC single point with band energies, 7 runs (20 atoms, 36 k-points): from 9 s (bands at 5 k-points) to 74 s (bands at 79 k-points) on 16 vCPUs, summing to 5.0 min.", "Gaussian-process model of a hybrid's correction to the bands, 4 runs: 2 to 3 s each on 4 vCPUs (AMD EPYC), summing to 9 s.", "HSE06+SOC single point with band energies, 6 runs (20 atoms, 18 k-points, light settings): from 1.7 min (bands at 9 k-points) to 2.6 min (bands at 6 k-points) on 32 vCPUs (Intel Xeon), summing to 12 min.", "BoltzTraP2, band interpolation and Boltzmann transport (20 atoms, 13 bands, 250 irreducible k-points): 7 s on 4 vCPUs (AMD EPYC).", "BoltzTraP2, band interpolation and search for valleys (20 atoms, 13 bands, 250 irreducible k-points): 5 s on 4 vCPUs (AMD EPYC).", "Together these used 7.9 vCPU-hours."]}}